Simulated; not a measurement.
{"material": "amorphous SiO₂/largely crystalline HfO₂ with an oxide layer of 50% Ce and 50% Te", "family": "dipole layers between amorphous silica and largely crystalline hafnia", "design": {"dopant": "Ce", "codopant": "Te", "share": 50}, "added_cations_1e14_per_cm2": {"Ce": 3.63, "Te": 3.63}, "method": "Learned potentials made this structure. NEP89 quenched the two films, and PET-MAD relaxed them, and then, with every mass set to 25 u, melted the middle of the stack at 5000 K, held it at 3200 K for 4.5 ps, cooled it to 1400 K in 9 ps and then to 100 K, and relaxed it. r²SCAN at 500 eV (PAW, Γ point, dipole correction) then relaxed it for up to 12 steps, towards 0.12 eV/Å. Atoms tagged 0 stayed where the potentials put them, and those tagged 2 moved as one body. The undoped stacks' and crystalline oxides' values were calculated beforehand in the DFT code, with the same PAW files. A threshold shift is the vacuum step of a blank, which is the same stack with a layer of HfO₂, less this stack's.", "check_against_measurements": "This method missed its check: for six elements, differences between mean shifts were 0.32 V off, where 0.25 was allowed and predicting no change gives 0.44. That supports a large change's direction, and not its size. The other quantities are unchecked. No measured shift was compared for Ce. No measured shift was compared for Te.", "limits": "There is no silicon channel, gate metal or fixed charge, and the layer was put at the interface by hand. The potentials have no explicit long-range electrostatics. PET-MAD's energies favour large dipoles more than r²SCAN's do, so it probably exaggerates differences between layers. The slab's free faces can set its gap. The melt's height is fixed by an assumed volume for each oxide, which the added thickness mostly repeats.", "note": "This is one small glass. Its step scatters from glass to glass by 0.6 to 1.2 V, depending on the layer, so only the mean of many is a prediction. A state's shares are as the DFT code divides it among the atoms, and another division would give other shares.", "zero_of_the_shifts": "The blank only adds HfO₂ to HfO₂, which should shift nothing, yet its vacuum step lies 0.26 ± 0.05 V from that of the stack with no layer, for an unknown cause. So the zero of these shifts is unsure by about that much, and those from the blank were mostly more negative than the measured ones.", "threshold_shift_of_all_cells_V": {"mean": -0.607, "standard_error": 0.07, "cells": 121, "mean_from_the_stack_with_no_layer": -0.352}, "r2SCAN": {"vacuum_step_hafnia_less_silica_eV": -1.584, "slab_gap_eV": 1.981, "highest_filled_state_shares": {"O": 0.83, "Si": 0.0, "Hf": 0.02, "Ce": 0.01, "Te": 0.13}, "lowest_empty_state_shares": {"O": 0.03, "Si": 0.0, "Hf": 0.0, "Ce": 0.97, "Te": 0.0}, "threshold_shift_V": 0.295, "largest_force_left_eV_per_angstrom": 0.114, "dopants": {"Ce": {"effective_coordination_number": 4.29, "oxygen_bond_angstrom": 2.16, "share_of_its_oxygens_on_Si": 0.38, "share_of_its_oxygens_on_Hf": 0.31}, "Te": {"effective_coordination_number": 3.25, "oxygen_bond_angstrom": 1.901, "share_of_its_oxygens_on_Si": 0.25, "share_of_its_oxygens_on_Hf": 0.42}}, "Si_O_Si_bridges": 42, "oxygens_on_one_Si": 12, "O_O_bonds": 0}, "structure_from_the_learned_potentials": {"cell_angstrom": [10.5, 10.5, 30.0], "elements": "O O O Si O Si Si Si Si O O O Si O O Si O O Si O Si O O Si O Si O Si O Si O O O O O Si O O Si O Si O O O O O O Si O O O O O O O Si O Si Si Si Si O Si O O O O O Si O O O O Hf O Hf Hf O O O O O O O O O Hf Hf O O O Hf O Hf O O O O Hf O Hf O O O Hf O Hf Hf O O O O Hf Hf Hf O Hf Hf O Hf O O O Hf Hf Hf O O O Hf O Hf O O O O O O O O Hf O O O O Ce O Te Ce O O O O O O O Te O Ce O Te O O O O O Ce Te", "tags": "101001111001011111000011000010001111110101010010000100011110101101010100221221221222211121211122222122112111212212211112111122121221112121111222111111111111111111111111", "positions_angstrom": [[2.372, 9.931, 15.124], [8.64, 5.703, 7.643], [2.139, 9.776, 9.287], [5.654, 4.928, 6.834], [6.681, 10.021, 8.943], [5.358, 0.372, 8.728], [1.123, 2.31, 14.057], [4.462, 8.476, 11.755], [1.576, 4.812, 9.388], [6.353, 4.644, 8.28], [8.553, 8.902, 7.525], [1.276, 2.273, 12.426], [1.719, 0.686, 8.624], [8.908, 10.484, 16.369], [9.171, 4.527, 12.396], [9.838, 9.345, 11.228], [9.017, 7.78, 17.414], [1.656, 6.448, 14.319], [2.967, 1.622, 6.055], [2.766, 3.223, 5.744], [8.082, 9.222, 9.023], [2.188, 3.916, 8.113], [7.781, 7.806, 9.779], [0.526, 1.47, 11.251], [8.873, 7.211, 5.496], [7.969, 4.474, 8.49], [9.904, 9.843, 5.484], [2.728, 4.519, 6.698], [9.535, 2.161, 11.106], [0.227, 0.651, 6.025], [0.451, 7.987, 6.866], [4.494, 1.259, 5.562], [10.224, 7.792, 11.295], [9.32, 9.933, 9.788], [8.298, 4.443, 10.066], [3.365, 8.788, 8.888], [1.353, 1.635, 9.873], [6.418, 0.57, 12.174], [8.563, 2.838, 6.102], [4.787, 0.979, 10.125], [8.208, 5.837, 6.073], [4.336, 2.113, 12.527], [2.876, 1.287, 7.649], [6.427, 1.214, 16.895], [8.455, 3.114, 7.716], [5.592, 3.574, 5.968], [6.64, 3.118, 18.907], [9.53, 8.482, 6.312], [0.432, 0.506, 7.641], [6.58, 5.996, 6.025], [1.726, 0.815, 5.363], [4.146, 8.225, 10.184], [4.114, 5.325, 6.959], [0.811, 6.047, 8.652], [7.326, 1.817, 5.687], [9.492, 3.774, 11.005], [0.416, 10.431, 11.721], [4.868, 0.83, 11.744], [7.001, 9.673, 12.739], [1.43, 6.865, 7.4], [3.997, 2.873, 13.925], [1.761, 5.754, 6.249], [4.972, 1.347, 16.194], [0.381, 4.174, 10.301], [8.563, 4.352, 5.417], [7.084, 9.55, 14.315], [5.712, 1.647, 7.801], [4.399, 9.729, 8.063], [5.797, 2.002, 6.23], [5.087, 2.57, 15.107], [2.737, 7.598, 8.03], [9.898, 2.016, 5.721], [8.214, 3.08, 22.823], [9.688, 10.079, 24.208], [0.306, 0.993, 14.586], [9.69, 3.079, 24.208], [1.85, 8.329, 23.105], [6.272, 7.073, 15.816], [0.484, 4.827, 24.576], [2.964, 6.579, 22.82], [6.48, 4.851, 20.871], [5.685, 6.581, 22.626], [8.543, 1.33, 24.637], [3.291, 4.829, 24.634], [8.212, 6.582, 22.824], [1.763, 1.376, 21.001], [5.603, 2.851, 20.48], [2.887, 8.235, 18.98], [0.483, 8.33, 24.579], [10.474, 8.644, 15.175], [5.684, 10.08, 22.627], [5.944, 10.1, 20.432], [3.794, 6.298, 19.44], [0.226, 6.751, 20.539], [0.437, 3.078, 22.62], [5.732, 1.329, 24.583], [2.966, 3.08, 22.82], [8.543, 8.332, 24.637], [4.438, 3.078, 24.21], [6.876, 1.327, 21.07], [7.101, 1.331, 23.112], [3.29, 1.33, 24.633], [3.813, 1.604, 17.29], [1.711, 8.278, 20.942], [7.102, 4.83, 23.11], [9.452, 5.846, 15.562], [5.452, 6.79, 20.509], [0.562, 10.163, 20.521], [0.434, 10.078, 22.621], [4.467, 8.613, 20.279], [0.435, 6.58, 22.621], [8.544, 4.832, 24.636], [8.121, 8.12, 19.119], [7.099, 8.331, 23.113], [1.853, 4.828, 23.105], [4.27, 9.139, 17.688], [2.434, 4.806, 19.008], [2.928, 1.536, 19.052], [8.916, 6.284, 19.955], [4.434, 10.079, 24.211], [9.791, 8.642, 20.164], [4.549, 1.032, 20.093], [8.519, 2.647, 15.556], [8.922, 4.323, 14.493], [1.852, 1.33, 23.104], [9.688, 6.58, 24.208], [9.328, 3.808, 19.408], [5.732, 4.829, 24.581], [8.257, 6.953, 13.509], [4.435, 6.578, 24.21], [5.687, 3.079, 22.626], [7.68, 4.818, 19.036], [3.814, 3.449, 19.677], [6.598, 6.694, 18.908], [3.29, 8.329, 24.632], [1.277, 6.665, 18.856], [0.483, 1.33, 24.576], [9.807, 1.095, 20.113], [2.218, 4.937, 17.072], [4.787, 10.482, 15.359], [0.152, 2.856, 20.437], [2.962, 10.08, 22.821], [8.212, 10.08, 22.824], [5.731, 8.329, 24.586], [1.421, 2.913, 18.865], [2.411, 5.708, 12.617], [4.022, 9.997, 12.145], [5.952, 5.223, 15.874], [8.211, 6.812, 11.586], [2.234, 8.032, 16.955], [7.412, 4.821, 17.02], [6.1, 8.438, 12.048], [7.154, 9.838, 18.922], [6.916, 8.265, 21.026], [2.667, 5.247, 10.482], [6.89, 4.694, 14.343], [3.828, 8.854, 15.842], [1.296, 4.862, 20.841], [8.24, 8.138, 15.457], [3.85, 4.434, 13.601], [0.645, 10.202, 15.97], [3.743, 7.371, 12.633], [0.368, 3.672, 14.412], [2.636, 2.289, 14.592], [8.484, 9.39, 12.156], [1.956, 10.15, 19.006], [0.887, 6.393, 16.32], [8.246, 1.598, 17.102]]}, "structure_after_r2SCAN": {"cell_angstrom": [10.5, 10.5, 30.0], "elements": "O O O Si O Si Si Si Si O O O Si O O Si O O Si O Si O O Si O Si O Si O Si O O O O O Si O O Si O Si O O O O O O Si O O O O O O O Si O Si Si Si Si O Si O O O O O Si O O O O Hf O Hf Hf O O O O O O O O O Hf Hf O O O Hf O Hf O O O O Hf O Hf O O O Hf O Hf Hf O O O O Hf Hf Hf O Hf Hf O Hf O O O Hf Hf Hf O O O Hf O Hf O O O O O O O O Hf O O O O Ce O Te Ce O O O O O O O Te O Ce O Te O O O O O Ce Te", "tags": "101001111001011111000011000010001111110101010010000100011110101101010100221221221222211121211122222122112111212212211112111122121221112121111222111111111111111111111111", "positions_angstrom": [[2.388, 9.888, 15.166], [8.64, 5.703, 7.643], [2.145, 9.777, 9.287], [5.654, 4.928, 6.834], [6.681, 10.021, 8.943], [5.359, 0.372, 8.728], [1.12, 2.282, 14.058], [4.47, 8.443, 11.75], [1.578, 4.809, 9.386], [6.353, 4.644, 8.28], [8.553, 8.902, 7.525], [1.27, 2.265, 12.427], [1.719, 0.686, 8.624], [8.894, 10.505, 16.359], [9.2, 4.53, 12.376], [9.828, 9.341, 11.232], [9.005, 7.783, 17.459], [1.704, 6.394, 14.42], [2.967, 1.622, 6.055], [2.766, 3.223, 5.744], [8.082, 9.222, 9.023], [2.188, 3.916, 8.113], [7.78, 7.812, 9.788], [0.519, 1.459, 11.253], [8.873, 7.211, 5.496], [7.969, 4.474, 8.49], [9.904, 9.843, 5.484], [2.728, 4.519, 6.698], [9.528, 2.151, 11.111], [0.227, 0.651, 6.025], [0.451, 7.987, 6.866], [4.494, 1.259, 5.562], [10.212, 7.785, 11.287], [9.307, 9.934, 9.801], [8.284, 4.423, 10.066], [3.368, 8.786, 8.888], [1.347, 1.626, 9.878], [6.423, 0.529, 12.162], [8.563, 2.838, 6.102], [4.785, 0.972, 10.127], [8.208, 5.837, 6.073], [4.338, 2.068, 12.545], [2.876, 1.287, 7.649], [6.446, 1.268, 16.956], [8.455, 3.114, 7.716], [5.592, 3.574, 5.968], [6.668, 3.116, 19.015], [9.53, 8.482, 6.312], [0.432, 0.506, 7.641], [6.58, 5.996, 6.025], [1.726, 0.815, 5.363], [4.147, 8.205, 10.179], [4.114, 5.325, 6.959], [0.811, 6.047, 8.652], [7.326, 1.817, 5.687], [9.491, 3.761, 10.986], [0.41, 10.42, 11.726], [4.872, 0.798, 11.742], [6.999, 9.634, 12.739], [1.43, 6.865, 7.4], [4.005, 2.822, 13.948], [1.761, 5.754, 6.249], [4.983, 1.3, 16.253], [0.361, 4.157, 10.261], [8.563, 4.352, 5.417], [7.068, 9.503, 14.311], [5.712, 1.647, 7.801], [4.4, 9.728, 8.065], [5.797, 2.002, 6.23], [5.075, 2.493, 15.132], [2.737, 7.598, 8.03], [9.898, 2.016, 5.721], [8.21, 3.084, 22.916], [9.684, 10.083, 24.3], [0.328, 0.955, 14.589], [9.686, 3.083, 24.3], [1.847, 8.333, 23.197], [6.307, 7.041, 15.874], [0.48, 4.831, 24.668], [2.96, 6.583, 22.913], [6.503, 4.854, 20.968], [5.681, 6.585, 22.719], [8.539, 1.334, 24.729], [3.288, 4.833, 24.727], [8.208, 6.586, 22.917], [1.787, 1.379, 21.092], [5.613, 2.848, 20.572], [2.897, 8.227, 19.063], [0.479, 8.334, 24.671], [10.472, 8.652, 15.189], [5.68, 10.083, 22.72], [5.968, 10.1, 20.505], [3.801, 6.294, 19.562], [0.243, 6.752, 20.625], [0.433, 3.082, 22.712], [5.728, 1.332, 24.676], [2.962, 3.083, 22.912], [8.539, 8.335, 24.729], [4.434, 3.082, 24.303], [6.88, 1.324, 21.162], [7.097, 1.334, 23.204], [3.287, 1.334, 24.726], [3.818, 1.543, 17.348], [1.72, 8.279, 21.04], [7.099, 4.834, 23.203], [9.484, 5.801, 15.611], [5.473, 6.801, 20.595], [0.579, 10.169, 20.608], [0.431, 10.082, 22.714], [4.486, 8.616, 20.349], [0.431, 6.584, 22.714], [8.54, 4.836, 24.728], [8.144, 8.117, 19.186], [7.095, 8.334, 23.206], [1.849, 4.831, 23.197], [4.296, 9.04, 17.749], [2.459, 4.803, 19.103], [2.95, 1.532, 19.124], [8.931, 6.3, 20.048], [4.431, 10.082, 24.304], [9.823, 8.646, 20.209], [4.568, 1.029, 20.156], [8.487, 2.641, 15.486], [8.934, 4.347, 14.469], [1.848, 1.333, 23.197], [9.684, 6.584, 24.3], [9.37, 3.842, 19.502], [5.728, 4.832, 24.673], [8.311, 6.901, 13.537], [4.432, 6.582, 24.303], [5.683, 3.082, 22.719], [7.698, 4.814, 19.14], [3.84, 3.437, 19.735], [6.607, 6.687, 18.992], [3.286, 8.333, 24.725], [1.282, 6.652, 18.936], [0.479, 1.334, 24.668], [9.83, 1.105, 20.222], [2.266, 4.951, 17.168], [4.823, 10.398, 15.476], [0.174, 2.86, 20.522], [2.959, 10.083, 22.913], [8.208, 10.084, 22.916], [5.727, 8.333, 24.678], [1.44, 2.913, 18.946], [2.43, 5.674, 12.672], [4.032, 9.963, 12.142], [5.987, 5.206, 15.983], [8.234, 6.805, 11.588], [2.19, 8.088, 17.041], [7.439, 4.814, 17.118], [6.108, 8.4, 12.043], [7.163, 9.824, 18.989], [6.938, 8.27, 21.111], [2.64, 5.228, 10.514], [6.894, 4.692, 14.442], [3.822, 8.806, 15.912], [1.32, 4.866, 20.939], [8.247, 8.122, 15.473], [3.873, 4.382, 13.619], [0.67, 10.184, 15.977], [3.75, 7.342, 12.632], [0.358, 3.636, 14.422], [2.627, 2.26, 14.601], [8.491, 9.367, 12.176], [1.984, 10.148, 19.1], [0.905, 6.386, 16.405], [8.273, 1.631, 17.05]]}, "run_times": ["melt and quench of 2 cells with the learned potential PET-MAD, 64 runs (168 atoms): 3,313 to 7,117 s each on 4 vCPUs (AMD EPYC).", "r²SCAN relaxation, 127 runs (168 atoms): 425 to 18,325 s each on 16 vCPUs (AMD EPYC, Intel Xeon).", "HSE06 single point, 4 runs (168 atoms): 764 to 3,109 s each on 16 vCPUs (AMD EPYC, Intel Xeon)."]}